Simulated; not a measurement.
{"formula": "Na4RuN3", "space_group": "Cc", "property": "electric field gradients and quadrupole couplings", "method": {"name": "r²SCAN", "program": "dft", "known_error": "In our tests on 74 crystals, none a known magnet or with a U, 83 quadrupole couplings lay typically 10% from the measured ones, but small ones can be far off, and in four salts with nearly degenerate d orbitals Fe's Mössbauer splittings were mostly 1.6 to 3 times too large."}, "notes": ["The gradients are for atoms at rest. Vzz is the tensor's principal value of largest size. A coupling is the size of eQVzz/h, for the isotope's tabulated quadrupole moment Q (Stone, IAEA, INDC(NDS)-0833, 2021). A site's number counts its element's sites in the structure's order.", "The gradients are those of the magnetic state, whose order, uneven filling of the orbitals or slight distortion can give a site a gradient or an asymmetry that the structure's symmetry forbids. Where it makes a site's atoms differ, the largest is given. An NQR line leaves out the hyperfine field of that order, which would split it.", "The remaining notes are on the crystal's structure and ground state.", "r²SCAN can choose the wrong magnetic order, or give one to a crystal that really has none."], "caution": "The crystal's structure or ground state is in some doubt; see the notes after the results.", "values": {"sites": {"Na1": {"Vzz_1e21_V_per_m2": 1.83, "asymmetry": 0.48, "Vzz_axis": "at 87° to its shortest bond (to N)", "isotope": "23Na", "quadrupole_coupling_size_MHz": 4.6, "highest_NQR_line_MHz": 2.39}, "Na2": {"Vzz_1e21_V_per_m2": 1.63, "asymmetry": 0.74, "Vzz_axis": "at 78° to its shortest bond (to N)", "isotope": "23Na", "quadrupole_coupling_size_MHz": 4.09, "highest_NQR_line_MHz": 2.22}, "Na3": {"Vzz_1e21_V_per_m2": 1.59, "asymmetry": 0.66, "Vzz_axis": "at 85° to its shortest bond (to N)", "isotope": "23Na", "quadrupole_coupling_size_MHz": 4.0, "highest_NQR_line_MHz": 2.14}, "Na4": {"Vzz_1e21_V_per_m2": 1.52, "asymmetry": 0.34, "Vzz_axis": "at 78° to its shortest bond (to N)", "isotope": "23Na", "quadrupole_coupling_size_MHz": 3.82, "highest_NQR_line_MHz": 1.95}, "Ru": {"Vzz_1e21_V_per_m2": -10.0, "asymmetry": 0.69, "isotope": "101Ru", "quadrupole_coupling_size_MHz": 111, "highest_NQR_line_MHz": 31.0}, "N1": {"Vzz_1e21_V_per_m2": -2.75, "asymmetry": 0.77, "isotope": "14N", "quadrupole_coupling_size_MHz": 1.36, "highest_NQR_line_MHz": 1.28}, "N2": {"Vzz_1e21_V_per_m2": 6.83, "asymmetry": 0.2, "isotope": "14N", "quadrupole_coupling_size_MHz": 3.37, "highest_NQR_line_MHz": 2.7}, "N3": {"Vzz_1e21_V_per_m2": 5.33, "asymmetry": 0.53, "isotope": "14N", "quadrupole_coupling_size_MHz": 2.63, "highest_NQR_line_MHz": 2.32}}}, "structure": {"cell": {"a": 10.839, "b": 5.959, "c": 8.662, "beta": 114.22}, "sites": [["Na", "4a", 0, 0.1526, 0], ["Na", "4a", 0.0783, 0.3087, 0.678], ["Na", "4a", 0.1921, 0.1678, 0.4074], ["Na", "4a", 0.279, 0.3274, 0.0711], ["Ru", "4a", 0.4074, 0.1541, 0.79], ["N", "4a", 0.0623, 0.4982, 0.9166], ["N", "4a", 0.2496, 0.0159, 0.6961], ["N", "4a", 0.4471, 0.4279, 0.7417]], "relaxed_in": "r²SCAN", "starting_structure": "a guess, made by putting other elements into another crystal's structure, and relaxing or resizing it with learned potentials"}, "ground_state": {"method": "r²SCAN", "program": "dft", "energy_above_hull_meV_per_atom": 0, "magnetic_order": "antiferromagnetic"}, "notes_on_the_results": {"notes": ["The remaining notes are on the crystal's structure and ground state.", "Without a U, the gap in r²SCAN of a compound with moments on an open d shell can be several times too narrow.", "The ground state leaves out spin–orbit coupling, which is strong on Ru, and can change or remove the moments, and with them the order and any gap."]}, "run_times": {"this_property": ["r²SCAN single point with electric field gradients (16 atoms, 189 k-points, spin-polarised): 62 s on 16 vCPUs (AMD EPYC)."]}}